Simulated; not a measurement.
{"material": "amorphous Al₆₃Hf₂₂Ti₁₀La₅ oxide", "family": "amorphous high-κ oxides", "design": {"base": "Al", "second": "La", "second_percent": 5, "third": "Ti", "third_percent": 10, "fourth": "Hf", "fourth_percent": 22, "nitrogen": 0}, "nominal_atomic_percent": {"Al": 23.68, "Hf": 8.27, "La": 1.88, "O": 62.41, "Ti": 3.76}, "method": "One cell of this glass, which learned potentials quenched from the melt and DFT then relaxed. One cell's values scatter about the glass's. Springs kept the hot anions from pairing. So fast a quench leaves more disorder than a real glass has, and the composition may really crystallise or unmix. VASP then calculated the cells in r²SCAN+rVV10 at one k-point, without spin. A cell counts as relaxed if no force is over 0.15 eV/Å. A learned potential proposes how the ions follow a strain or a field, and directions in which it slides are pinned. That can leave one cell's modulus a fifth too high. The moduli are Voigt's averages, an upper bound. Neighbours are counted within 1.32 times the cation's usual distance to its three nearest anions, and their means are over the cations. The mean bond length averages each kind of bond's median. The formation energy is from the elements' crystals and molecules, whose runs had their own cutoff and k-meshes, with no correction. The electrons' responses are plain r²SCAN's. The spectrum is of independent electrons on a finer mesh, with the empty bands raised by HSE06's shift. Tauc's line is fitted where α is 30,000 to 200,000 per cm, and no gap is given where it ends well below the cells' lowest transitions. The index is at 633 nm, from ε∞ in a finite field, with that spectrum's dispersion.", "check_against_measurements": {"summary": "Against measurements on dense films and bulk glasses of oxides and oxynitrides, this method's mean error, and its root-mean-square error in a change, were: density 1% low and 5% (45 cases); Young's modulus 18% low and 21% (29 cases); index 1% high and 3% (34 cases); dielectric constant κ 3% low and 37% (76 cases); Tauc gap 13% low and 23% (31 cases, and 1 with no value). Over amorphous materials of all sorts, they were 1% high and 2% for 50 bond lengths, and 1% high and 13% for 53 coordination numbers. No formation energy or thermal conductivity was compared.", "properties": {"density": {"bar": "met", "least_change_taken_as_resolved": "12%"}, "Young's modulus": {"bar": "missed, with an error in a change of 21% (23% among films), against a bar of 11% and 64% for predicting no change", "least_change_taken_as_resolved": "26%"}, "refractive index": {"bar": "missed, with an error in a change of 4.1% among films, against a bar of 3.5% and 19% for predicting no change", "least_change_taken_as_resolved": "7%"}, "dielectric constant κ": {"bar": "missed, with an error in a change of 37% (45% among films), against a bar of 15% and 90% for predicting no change", "least_change_taken_as_resolved": "57%"}, "Tauc gap": {"bar": "missed, with an error in a change of 23%, against a bar of 9% and 39% for predicting no change", "least_change_taken_as_resolved": "26%"}, "mean bond length": {"bar": "missed, with an error in a change of 2.7% among films, against a bar of 2% and 22% for predicting no change", "least_change_taken_as_resolved": "4%"}, "mean coordination number": {"bar": "missed, with an error in a change of 13% (15% among films), against a bar of 10% and 69% for predicting no change", "least_change_taken_as_resolved": "17%"}}}, "atoms_in_the_cell": {"Al": 24, "Hf": 8, "La": 2, "O": 63, "Ti": 4}, "density_g_per_cm3": 5.126, "youngs_modulus_gpa": 150.818, "mean_coordination": 5.289, "mean_bond_length_angstrom": 1.961, "formation_energy_ev_per_atom": -3.38, "static_dielectric_constant": 15.252, "refractive_index": 1.891, "bulk_modulus_gpa": 119.373, "shear_modulus_gpa": 58.482, "electronic_dielectric_constant": 3.482, "hse06_gap_between_levels_at_gamma_ev": 4.704, "failures": [], "structure_from_the_learned_potential": {"cubic_cell_side_angstrom": 10.5, "positions_angstrom": {"Al": [[3.93, 7.705, 5.633], [9.218, 3.126, 2.9], [1.315, 8.596, 2.466], [6.326, 2.379, 2.038], [1.196, 7.164, 5.078], [5.482, 7.193, 8.052], [9.187, 5.383, 4.852], [7.768, 2.309, 5.025], [2.893, 6.156, 7.904], [9.43, 1.675, 0.113], [10.149, 6.255, 2.279], [8.034, 3.775, 10.034], [7.795, 8.569, 2.0], [1.001, 1.179, 1.902], [0.776, 9.551, 6.933], [8.28, 0.265, 7.574], [1.947, 7.175, 0.393], [2.468, 10.309, 4.468], [2.981, 3.245, 2.721], [5.775, 9.953, 6.977], [4.927, 2.173, 4.84], [3.549, 1.836, 0.324], [0.468, 1.847, 5.094], [6.279, 2.657, 7.592]], "Hf": [[3.2, 2.347, 7.729], [9.368, 3.61, 7.349], [3.463, 9.476, 8.893], [4.764, 4.51, 10.324], [10.13, 9.51, 9.88], [2.077, 4.309, 5.503], [8.883, 7.562, 7.359], [7.87, 6.613, 10.387]], "La": [[1.005, 4.31, 10.069], [6.492, 0.026, 10.396]], "O": [[2.442, 4.4, 7.629], [2.657, 1.715, 1.818], [9.134, 5.075, 0.023], [3.118, 3.986, 0.938], [8.707, 7.105, 1.759], [1.486, 9.601, 8.564], [7.17, 6.86, 8.468], [8.666, 1.663, 6.58], [7.523, 3.585, 8.344], [9.728, 2.907, 9.337], [4.848, 5.855, 1.554], [9.314, 7.722, 9.414], [6.456, 0.944, 4.78], [4.496, 9.369, 2.438], [4.624, 7.067, 3.954], [8.643, 9.728, 1.019], [3.551, 2.87, 5.785], [6.513, 0.891, 7.857], [2.468, 8.581, 4.869], [0.388, 0.632, 0.339], [1.339, 10.284, 3.019], [3.542, 7.854, 7.502], [5.488, 8.978, 8.511], [8.339, 6.855, 5.419], [2.387, 2.256, 9.523], [0.313, 7.95, 6.378], [4.109, 0.268, 10.267], [2.685, 6.288, 5.913], [1.831, 6.405, 9.299], [4.831, 3.103, 8.534], [8.566, 3.928, 5.522], [8.661, 0.504, 9.382], [5.216, 2.558, 0.59], [0.944, 5.891, 1.207], [9.714, 9.676, 7.7], [7.003, 8.691, 3.574], [0.688, 2.943, 6.465], [4.858, 3.087, 3.203], [9.553, 5.559, 7.546], [5.517, 6.776, 6.309], [3.588, 8.046, 10.414], [0.846, 8.555, 0.747], [2.681, 7.536, 2.101], [3.09, 4.776, 3.711], [5.166, 9.113, 5.477], [7.814, 2.368, 0.63], [10.293, 2.536, 1.627], [6.685, 4.88, 0.051], [1.597, 2.71, 3.955], [6.162, 2.986, 5.893], [3.973, 0.679, 4.308], [7.496, 2.946, 3.224], [6.605, 5.618, 3.922], [6.286, 0.613, 2.212], [7.489, 9.241, 6.872], [4.507, 5.874, 8.822], [0.355, 7.488, 3.455], [6.458, 8.066, 0.839], [3.918, 0.418, 7.413], [1.225, 0.319, 5.716], [9.512, 1.876, 4.154], [9.47, 4.875, 3.141], [0.442, 5.506, 5.137]], "Ti": [[5.657, 10.147, 3.724], [4.866, 5.375, 3.304], [6.555, 7.201, 4.818], [4.441, 7.853, 1.578]]}}, "structure_relaxed_by_dft": {"cubic_cell_side_angstrom": 10.479, "positions_angstrom": {"Al": [[3.929, 7.689, 5.603], [9.193, 3.116, 2.898], [1.307, 8.573, 2.47], [6.314, 2.38, 2.024], [1.194, 7.138, 5.064], [5.472, 7.174, 8.021], [9.166, 5.372, 4.843], [7.756, 2.304, 5.018], [2.883, 6.149, 7.874], [9.4, 1.645, 0.131], [10.123, 6.23, 2.254], [8.024, 3.768, 10.016], [7.798, 8.584, 2.002], [1.001, 1.173, 1.894], [0.783, 9.525, 6.912], [8.262, 0.261, 7.552], [1.962, 7.157, 0.393], [2.476, 10.288, 4.45], [2.966, 3.258, 2.707], [5.746, 9.949, 6.964], [4.923, 2.188, 4.827], [3.529, 1.834, 0.315], [0.459, 1.837, 5.099], [6.235, 2.67, 7.581]], "Hf": [[3.126, 2.323, 7.695], [9.347, 3.592, 7.34], [3.462, 9.439, 8.891], [4.747, 4.482, 10.271], [10.138, 9.492, 9.838], [2.078, 4.301, 5.49], [8.867, 7.551, 7.356], [7.835, 6.606, 10.378]], "La": [[0.979, 4.331, 10.008], [6.477, 0.041, 10.372]], "O": [[2.427, 4.399, 7.619], [2.651, 1.721, 1.823], [9.111, 5.072, 0.053], [3.11, 3.984, 0.923], [8.693, 7.109, 1.758], [1.49, 9.589, 8.543], [7.155, 6.84, 8.449], [8.671, 1.657, 6.563], [7.502, 3.574, 8.327], [9.687, 2.894, 9.334], [4.854, 5.833, 1.545], [9.28, 7.716, 9.408], [6.448, 0.945, 4.787], [4.459, 9.35, 2.465], [4.63, 7.062, 3.921], [8.637, 9.76, 1.035], [3.561, 2.871, 5.778], [6.499, 0.904, 7.833], [2.466, 8.557, 4.84], [0.403, 0.625, 0.33], [1.34, 10.262, 3.013], [3.546, 7.838, 7.474], [5.478, 8.958, 8.498], [8.327, 6.84, 5.416], [2.356, 2.251, 9.508], [0.326, 7.919, 6.375], [4.079, 0.255, 10.264], [2.693, 6.274, 5.89], [1.824, 6.427, 9.264], [4.777, 3.088, 8.506], [8.556, 3.919, 5.516], [8.648, 0.493, 9.35], [5.202, 2.54, 0.574], [0.956, 5.876, 1.201], [9.701, 9.651, 7.674], [6.992, 8.684, 3.571], [0.727, 2.899, 6.495], [4.85, 3.084, 3.181], [9.54, 5.542, 7.554], [5.516, 6.76, 6.274], [3.592, 8.015, 10.411], [0.851, 8.532, 0.747], [2.677, 7.51, 2.114], [3.099, 4.776, 3.709], [5.15, 9.096, 5.467], [7.782, 2.36, 0.635], [10.26, 2.511, 1.631], [6.66, 4.867, 0.037], [1.583, 2.728, 3.962], [6.157, 2.998, 5.878], [3.97, 0.696, 4.304], [7.473, 2.936, 3.223], [6.618, 5.608, 3.896], [6.257, 0.613, 2.214], [7.468, 9.223, 6.864], [4.497, 5.855, 8.779], [0.352, 7.452, 3.447], [6.458, 8.069, 0.845], [3.913, 0.406, 7.396], [1.237, 0.314, 5.703], [9.488, 1.865, 4.15], [9.445, 4.864, 3.135], [0.436, 5.481, 5.141]], "Ti": [[5.638, 10.137, 3.723], [4.875, 5.353, 3.288], [6.559, 7.189, 4.797], [4.432, 7.822, 1.62]]}}, "run_times": ["melt and quench on the learned potential PET-MAD-S 1.6 (with VASP's single points, to correct its pressure), 6 runs (99 to 101 atoms): 6,886 to 7,109 s each on 4 vCPUs (AMD EPYC).", "r²SCAN+rVV10 relaxation in VASP, 6 runs (99 to 101 atoms): 360 to 901 s each on 16 vCPUs (AMD EPYC, Intel Xeon).", "r²SCAN response to a field in VASP, 4 runs (101 atoms): 1,446 to 1,867 s each on 16 vCPUs (AMD EPYC).", "r²SCAN+rVV10 force constants in VASP, 4 runs (101 atoms): 519 to 1,126 s each on 16 vCPUs (AMD EPYC, Intel Xeon).", "r²SCAN+rVV10 elastic constants in VASP, 6 runs (99 to 101 atoms): 1,032 to 1,723 s each on 16 vCPUs (AMD EPYC, Intel Xeon).", "HSE06 levels in VASP, 4 runs (101 atoms): 172 to 239 s each on 16 vCPUs (AMD EPYC, Intel Xeon).", "r²SCAN optical spectrum in VASP, 4 runs (101 atoms): 539 to 1,258 s each on 16 vCPUs (AMD EPYC, Intel Xeon)."]}